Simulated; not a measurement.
{"formula": "BaNi(SO4)2", "space_group": "C2/m", "property": "lattice thermal conductivity", "of": {"temperature_K": 600}, "method": {"name": "the phonons' Boltzmann equation with three-phonon, four-phonon and isotope scattering but none by spins, and wave-like tunnelling between branches, on forces from r²SCAN+U", "program": "The DFT code, phono3py 4.13 and FourPhonon 1.3, with our own scripts for the force constants", "known_error": "In our tests near 300 K, some in PBEsol, crystals that were too anharmonic for this method or had imaginary modes came out at 0.3 to 4 times the measured value."}, "notes": ["The crystal is taken as perfectly ordered, and any mixing of its elements on one kind of site, as in a solid solution, would usually lower the conductivity, and greatly if their masses differ widely.", "An element's sites are numbered in the order in which the structure lists them.", "Wavevectors q are in the reciprocal axes of the conventional cell.", "The remaining notes are on the crystal's structure and ground state.", "In our tests on oxides of divalent Mn or Ni, the gap in r²SCAN with a U was mostly too narrow, by up to 1.8 eV.", "r²SCAN+U can choose the wrong magnetic order, or give one to a crystal that really has none."], "caution": "Some of these results are doubtful; see the notes after them.", "structure": {"cell": {"a": 8.174, "b": 5.219, "c": 7.735, "beta": 95.56}, "sites": [["Ba", "2a", 0, 0, 0], ["Ni", "2c", 0, 0, 0.5], ["S", "4i", 0.375, 0, 0.7051], ["O", "4i", 0.2444, 0, 0.5641], ["O", "4i", 0.3157, 0, 0.8813], ["O", "8j", 0.02, 0.268, 0.3053]], "relaxed_in": "r²SCAN+U (U = 2.4 eV on Ni)", "starting_structure": "a calculated one from the Alexandria database"}, "values": {"conductivity_W_per_m_K": null}, "ground_state": {"method": "r²SCAN+U", "program": "dft", "energy_above_hull_meV_per_atom": 16, "magnetic_order": "antiferromagnetic"}, "notes_on_the_results": {"notes": ["The conductivity isn't settled, since the calculation gives its phonons a mean width of 14.0% of their frequencies, which is too wide for the method, whose limit is 8%. That width may be the method's error, since the crystal has stiff bonds, with phonons up to 1281 cm⁻¹, and where such bonds swing, as in a molecular ion, this method can overstate four-phonon scattering. Without four-phonon scattering, whose calculated rates are unsure once they are so high, the mean width would be 5.7%. The fitted force constants give no imaginary phonon.", "The solution itself came to 0.88 W/(m K), as a mean over directions. That and the figures below may be far off, and count as no values. In our tests, crystals that were too anharmonic mostly came out at 0.4 to 0.9 times their measured conductivities, but CuI at 4 times. The force constants were fitted to the forces in 58 randomly displaced supercells, with Born charges found by perturbation theory with PBEsol+U, on the crystal as relaxed in that, with a U of 6.2 eV on Ni.", "By direction, the solution came to 0.88 W/(m K) along a, 1.03 along b and 0.74 along c.", "The forces are those of the antiferromagnetic state that was calculated, at 0 K. Its spins then have less symmetry than the crystal, so the fit averages the force constants over their domains, and misses the harmonic forces by 0.4%. Heat that the spins carry is left out, and so is their scattering of phonons. That scattering would lower the lattice's part, above all where the spins are disordered. In our test at 300 K, MnF₂, MnO and MnTe, and NiO and Fe₂O₃ with a U, came out at 0.7 to 1.4 times their measured conductivities, but Cr₂O₃ at 3.4 times.", "The heat capacity is 2.60 MJ/(m³ K). In displacements as large as classical thermal motion's, the cubic forces are 18% of the harmonic ones. The strongest bonds set that figure, which says little of a loosely held atom. Over all the modes, most of which carry little heat, the phonons' widths are on average 14.0% of their frequencies, and would be 5.7% without four-phonon scattering. Four-phonon collisions make 45% of the scattering of those that carry the heat.", "Half of the heat is carried by phonons below 94 cm⁻¹, and nine tenths below 481, in a spectrum that reaches 1281 and whose widest gap runs from 677 to 991. Half is carried by free paths of over 0.79 nm, in modes that hold 3.2% of the heat capacity. Half is carried by phonons that are faster than 2.3 km/s, and half by those that live longer than 0.40 ps. These medians follow whichever modes still carry the heat, so more scattering can raise them.", "By frequency, in steps of 200 cm⁻¹ from zero, the shares of the heat are 74, 15, 3, 2, 0 and 4%, with 2% above 1200. By branch, counted from the lowest at each wavevector, the first 6 carry 10, 18, 18, 4, 5 and 2%, and the other 30 together 44%.", "These are the 8 modes with the largest shares of the heat on this mesh of 630 wavevectors, each with its number of equivalent wavevectors, its frequency, speed and lifetime, and their joint share: branch 3 at q = (1/5, 0, 0), ×2, 35 cm⁻¹, 4.3 km/s, 6.8 ps, 5.5%; branch 2 at q = (1/5, 0, −1/7), ×2, 26 cm⁻¹, 2.9 km/s, 9.2 ps, 2.7%; branch 3 at q = (0, 1/9, 0), ×2, 43 cm⁻¹, 5.6 km/s, 2.3 ps, 2.6%; branch 3 at q = (0, 0, 1/7), ×2, 33 cm⁻¹, 5.3 km/s, 2.7 ps, 2.2%; branch 1 at q = (1/5, 0, 0), ×2, 20 cm⁻¹, 2.7 km/s, 5.6 ps, 1.8%; branch 1 at q = (0, 0, 1/7), ×2, 17 cm⁻¹, 2.8 km/s, 7.8 ps, 1.8%; branch 3 at q = (1/5, 1/9, 0), ×4, 54 cm⁻¹, 4.7 km/s, 0.97 ps, 1.4%; branch 1 at q = (0, 1/9, 1/7), ×4, 25 cm⁻¹, 2.5 km/s, 3.1 ps, 1.1%. The modes nearest Γ also stand for the longer waves that the mesh misses, so their shares, and those of the lowest frequencies, depend on the mesh. The four-phonon rates are sampled at random, so the lifetime and share of a mode that is scattered mostly that way can be far off.", "It would be 63% higher without four-phonon scattering, the same with one isotope of each element, and the same by relaxation times, which treat every collision as resisting the flow. Tunnelling between modes gives 54% of it, or 0.47 W/(m K), which is left out of the shares of the heat above. Our own correction for the longest sound waves, which phono3py's mesh samples poorly, gives 5% of the conductivity. In grains of 100 nm, whose walls scatter every phonon, it is 0.86 W/(m K), or 98% as much. That includes 0.47 W/(m K) of tunnelling, which was calculated again with the walls' scattering added to the modes' widths. Of the heat in those grains, tunnelling aside, half is carried below 104 cm⁻¹ and nine tenths below 498, and the lowest three branches carry 43%. With tunnelling, the conductivity within such a grain is 0.85 W/(m K) along a, 1.02 along b and 0.71 along c. Tunnelling isn't calculated again for the mean values without four-phonon scattering and with one isotope of each element, but is held at 0.47 W/(m K).", "By the fitted force constants, the lowest optical mode at Γ is 65 cm⁻¹, moving the atoms mostly along b, with 49% of its kinetic energy on O (19% on O2 and 17% on O3) and 42% on Ba; and the lowest mode of the waves that double the cell, at q = (1, 0, 1/2), is 26 cm⁻¹, moving the atoms mostly along b, with 70% of its kinetic energy on Ba and 28% on O (24% on O3). Under 40 cm⁻¹ the fit can be off by tens of cm⁻¹, and can hide a weak instability. A mode can be low because its atoms are heavy, so these shares needn't show which atom is held most loosely.", "At 600 K its phonons are strongly damped. Heat then also shifts their frequencies, which is left out, and can change the value by a third or more. The widths and the four-phonon share may be too high, and the conductivity too low, since the crystal has stiff bonds, with phonons up to 1281 cm⁻¹, and where such bonds swing, as in a molecular ion, this method can overstate four-phonon scattering.", "A separate calculation of its harmonic spectrum, by frozen waves, found no imaginary mode at its own wavevectors."]}, "run_times": {"this_property": ["Drawing of randomly displaced supercells: 2 s on 4 vCPUs (AMD EPYC).", "r²SCAN+U single point, 62 runs (spin-polarised): from 15 s (72 atoms, 4 k-points) to 1.7 min (120 atoms, 2×2×2 k-mesh) on 16 vCPUs (AMD EPYC), summing to 33 min.", "PBEsol+U single point, 2 runs (24 atoms, spin-polarised): 11 s (45 k-points) and 23 s (128 k-points) on 16 vCPUs (AMD EPYC).", "PBEsol+U relaxation (24 atoms, 45 k-points, spin-polarised, 7 steps): 18 s on 16 vCPUs (AMD EPYC).", "PBEsol+U single point with band energies, 3 runs (24 atoms, 128 k-points, spin-polarised): from 21 s (bands at 15 k-points) to 47 s (bands at 146 k-points) on 16 vCPUs (AMD EPYC), summing to 97 s.", "PBEsol+U DFPT permittivity and Born charges with their ground state (24 atoms, 45 k-points, further k-points of its own for the field's response, spin-polarised): 43 s on 16 vCPUs (AMD EPYC).", "phono3py and FourPhonon, phonon Boltzmann transport with three-phonon scattering and randomly sampled four-phonon processes, after a fit of force constants to given forces (12 atoms, 630 three-phonon q-points): 6.0 min on 16 vCPUs (AMD EPYC).", "Together these used 11 vCPU-hours."]}}